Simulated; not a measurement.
{"formula": "NaSn2(PO4)3", "space_group": "R-3", "property": "Mössbauer parameters", "of": {"nucleus": "119Sn"}, "method": {"name": "r²SCAN", "program": "dft", "known_error": "In our tests its isomer shifts missed 27 measured ones by 0.12 mm/s on average, and its splittings were typically a quarter off, and too large for tin(II)."}, "notes": ["The parameters are for atoms at rest. Velocities are for the γ ray of 23.87 keV. The splitting has the sign of eQVzz, for the excited level's tabulated quadrupole moment Q of −132 mb (Stone, IAEA, INDC(NDS)-0833, 2021). A site's number counts its element's sites in the structure's order.", "The isomer shift is against CaSnO₃ or SnO₂, from the density at the nucleus by a straight line that is fitted to the measured shifts of 27 sites. How well it ranks similar crystals hasn't been tested.", "Spin–orbit coupling is left out, which can move the gradients at and beside Sn. In our tests it moved some heavy elements' by next to nothing, and Bi's in Bi₂Se₃ by over half.", "The remaining notes are on the crystal's structure and ground state.", "The gap in r²SCAN is typically 20 to 30% too narrow, by our tests."], "values": {"sites": {"Sn1": {"isomer_shift_mm_per_s": -0.35, "quadrupole_splitting_mm_per_s": 0.08, "Vzz_1e21_V_per_m2": -0.91, "asymmetry": 0, "Vzz_axis": "along c"}, "Sn2": {"isomer_shift_mm_per_s": -0.3, "quadrupole_splitting_mm_per_s": 0.06, "Vzz_1e21_V_per_m2": -0.72, "asymmetry": 0, "Vzz_axis": "along c"}}, "mean_isomer_shift_mm_per_s": -0.33}, "structure": {"cell": {"a": 8.577, "c": 22.447}, "sites": [["Na", "3a", 0, 0, 0], ["Na", "3b", 0, 0, 0.5], ["Sn", "6c", 0, 0, 0.1451], ["Sn", "6c", 0, 0, 0.3531], ["P", "18f", 0.0011, 0.2928, 0.7498], ["O", "18f", 0.0037, 0.8032, 0.1925], ["O", "18f", 0.0131, 0.1872, 0.0862], ["O", "18f", 0.0488, 0.2179, 0.6953], ["O", "18f", 0.0569, 0.2049, 0.4113]], "relaxed_in": "r²SCAN", "starting_structure": "a calculated one from the Materials Project"}, "ground_state": {"method": "r²SCAN", "program": "dft", "energy_above_hull_meV_per_atom": 0, "magnetic_order": "none"}, "notes_on_the_results": {"notes": ["By Löwdin's projections, Sn1's valence shell holds 0.73 s and 1.38 p electrons, of which the p orbital along the axis of Vzz holds 0.47 electrons, and the two across it 0.46 each on average; Sn2's valence shell holds 0.74 s and 1.38 p electrons, of which the p orbital along the axis of Vzz holds 0.47 electrons, and the two across it 0.46 each on average. These counts move charge from anions to cations, so they compare only between sites with like neighbours, and to about 0.03 electron. In our tests an imbalance of under 0.2 electron followed the gradient poorly. In a few test crystals an s electron was worth about +3.6 mm/s of shift, and a p electron −0.4."]}, "run_times": {"this_property": ["r²SCAN single point with electric field gradients (36 atoms, 98 k-points): 11 s on 16 vCPUs (AMD EPYC).", "r²SCAN single point (36 atoms, 98 k-points): 24 s on 16 vCPUs (AMD EPYC).", "Together these used 9.3 vCPU-minutes."]}}